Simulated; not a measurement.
{"formula": "CaYPd5Ge2", "space_group": "P4/mmm", "property": "Bader charges", "method": {"name": "r²SCAN, with Bader's analysis of the density", "program": "our DFT code", "known_error": "In our tests on over 100 crystals, our DFT code's and VASP's mean charges of an element differed by 0.01 e in the median, and by about 0.3 e at most, in perchlorates, where our DFT code's match a calculation with all the electrons."}, "notes": ["Sites are numbered by element in the order of the structure's list, and are given only where an element's atoms differ by 0.05 e or more.", "A Bader charge is not an oxidation state: in a salt it's usually smaller, and in an alloy it also counts how the atoms share the space.", "Our own script averages the atoms' charges, and gives any maximum of the density on a bond between two like atoms of a non-metal or metalloid to those atoms.", "Electrons between the atoms, as in an electride, count as an atom's unless the density has a maximum there."], "values": {"mean_charges_e": {"Ca": 1.35, "Y": 1.85, "Pd": -0.6, "Ge": -0.11}, "charges_of_unlike_sites_e": {"Pd1": -0.52, "Pd2": -0.61}, "mean_basin_volumes_Å3": {"Ca": 11.8, "Y": 15.6, "Pd": 19.8, "Ge": 16.9}}, "structure": {"cell": {"a": 4.235, "c": 8.921}, "sites": [["Ca", "1a", 0, 0, 0], ["Y", "1b", 0, 0, 0.5], ["Pd", "1c", 0.5, 0.5, 0], ["Pd", "4i", 0, 0.5, 0.2273], ["Ge", "2h", 0.5, 0.5, 0.3625]], "relaxed_in": "r²SCAN", "starting_structure": "a calculated one from the Alexandria database"}, "ground_state": {"method": "r²SCAN", "program": "our DFT code", "energy_above_hull_meV_per_atom": 71, "magnetic_order": "none"}, "run_times": {"this_property": ["Our DFT code, r²SCAN single point with Bader charges (9 atoms, 576 k-points): 42 s on 4 vCPUs (Intel Xeon)."]}}